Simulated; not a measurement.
{"formula": "CdSe", "space_group": "P6_3mc", "property": "point defect", "of": {"defect": "Zr on Cd's site"}, "method": {"name": "r²SCAN+rVV10 supercell at one k-point, searched from several starting structures in PBEsol, corrected for its size, and set against HSE06's band edges, with the energies of the states that are stable or nearly so from a larger supercell of 96 atoms", "program": "VASP 6.6.1, with our DFT code for the band edges and the permittivity, and pydefect 0.10.1 for the correction", "known_error": "Twenty-nine levels of Ti to Cu, nearly all in tetrahedral semiconductors, were 0.2 eV from measured ones on average, but both in gaps of over 3.5 eV were 0.8 too high; formation energies were 0.5 eV off for Schottky and Frenkel pairs, nearly all in halides, and a like calculation of neutral oxygen vacancies was 0.8 eV off; those tests had no larger supercell and no 4d or 5d guest."}, "notes": ["Charges from +2 to 0 were calculated, in a supercell of 48 atoms whose images lie 11.1 Å apart. There, at one mean-value k-point, away from Γ, VASP relaxed eleven defect structures with PBEsol, and then, with r²SCAN+rVV10, the best at each charge that the defect held. A relaxation stops, often at its first step in the second functional, once it is predicted to gain under 4 meV more in the first or 8 meV in the second, and that gain is counted. One that runs out of steps may have up to 50 meV left. The size correction (after Kumagai and Oba) uses a static permittivity of 9.4 to 9.9 by axis.", "Where Zr has a partly filled d or f shell, its levels are less sure, since r²SCAN misplaces such a shell.", "Each charge's spin was chosen at a k-point that splits degenerate levels, and in PBEsol unless another came close there, so a higher one may be the true one. Only the nearest neighbours are listed, so longer bonds may be left out."], "caution": "Some of these results are doubtful; see the notes after them.", "values": {"host_band_gap_eV": 1.58, "stable_charges": [2, 1, 0], "further_charges_may_be_stable": true, "transition_levels": [{"charges": "+2/+1", "above_valence_band_eV": 1.46, "below_conduction_band_eV": 0.12, "kind": "electron localised at the defect"}, {"charges": "+1/0", "above_valence_band_eV": null, "below_conduction_band_eV": null}], "formation_energy_with_fermi_level_at_valence_band_top_eV": {"+2": -1.22, "+1": 0.24, "0": null}, "formation_energy_with_fermi_level_in_mid_gap_eV": 0.36, "growth_for_these_energies": {"favours_the_defect": "most", "chemical_potentials_from_elements_at_0_K_eV": {"Zr": -1.83, "Cd": 0.0}, "in_equilibrium_with": ["elemental Cd", "solid Zr₂Se₃ (structure by analogy)"]}, "unpaired_electrons": {"+2": 0, "+1": 1}}, "structure": {"cell": {"a": 4.317, "c": 7.042}, "sites": [["Cd", "2b", "1/3", "2/3", 0], ["Se", "2b", "1/3", "2/3", 0.3757]], "relaxed_in": "r²SCAN+rVV10", "starting_structure": "a measured one from the Crystallography Open Database"}, "ground_state": {"method": "r²SCAN+rVV10", "program": "our DFT code", "energy_above_hull_meV_per_atom": 0, "magnetic_order": "none"}, "notes_on_the_results": {"notes": ["Aligned by the mean electrostatic potential, HSE06's valence-band top lies 0.27 eV below r²SCAN+rVV10's, and its conduction-band bottom 0.24 eV above r²SCAN+rVV10's, whose gap is 1.07 eV with the supercell's settings. Unless it is said below, a deep level stays put while those edges move, so its depth changes by that edge's shift.", "With r²SCAN+rVV10, VASP also relaxed the states that are stable or nearly so in a larger supercell, of 96 atoms whose images lie 14.1 Å apart, and corrected them likewise. That changed their energies by +0.01 eV at +2, +0.01 eV at +1 and +0.01 eV at +1 with the electron trapped. The results include those changes, while the structures and any other state's energy are the first cell's. Counting from the valence-band top, the first cell alone gave (+2/+1) at 1.46 eV; (+1/0) not settled.", "At the level (+2/+1) the electron is localised on a single Zr (one with 4 Se neighbours). Its energy is taken from the orbital that it fills, in the distorted cell with that orbital empty, since r²SCAN would spread it out, and moves with the conduction-band bottom from r²SCAN to HSE06. The level (+1/0) isn't given: a further electron may well be held like the one before it, but this method can't show how deeply. It isn't known whether the defect can turn negative.", "At a charge of +2, it has 4 Se at 2.56 Å, where Cd had 4 Se at 2.64 Å. At a charge of +1 the defect has the localised electron. 78% of its orbital is on one Zr. The Zr's 4 bonds to Se, of 2.56 Å, lengthen by between 0.05 and 0.08 Å.", "These further numbers aren't settled. The distortion that traps the electron costs 0.27 eV, so that its light would peak at 1.19 eV.", "These numbers aren't settled, and are only for information. With the Fermi level at the valence-band top, the formation energy came out at 1.81 eV or less at a charge of 0. A bound isn't a run's energy, but that of the next charge with a weakly bound carrier added.", "With the Fermi level less than 0.61 eV above the valence-band top its energy is below zero, so it would form until it had pushed the Fermi level back.", "The functionals r²SCAN+rVV10, HSE06 and DD-RSH-CAM agree that this defect can turn positive (a donor level), and that it is stable at a charge of +2, +1 and 0. A level counts here however deep it is, and needn't dope the crystal. Further charges may be stable in each. The one level that can be compared is (+2/+1): r²SCAN+rVV10, HSE06 and DD-RSH-CAM put it 92%, 93% and 83% of the way up their gaps, and differ by 10% of the gap. Levels that aren't settled in r²SCAN+rVV10, HSE06 or DD-RSH-CAM are left out of this comparison, and the functionals may differ more on those. These results aren't independent: each hybrid starts from r²SCAN+rVV10's structures and spins and tries no other charge, and r²SCAN+rVV10 takes HSE06's band edges.", "Across a series of dopants on Cd's site in this crystal, r²SCAN+rVV10, HSE06 and DD-RSH-CAM agree on the trend of the levels that all three give as values. Among 6 dopants, 11 pairs of those levels have the same charges and lie at least 5% of the gap apart in some functional, and all three put 11 of these pairs in the same order. That leaves out any level that one of them doesn't settle, on which they may agree less. On whether a dopant can turn positive, negative, both or neither anywhere in the gap, they agree for 6 of the 6 whose stable charges all three give.", "The remaining notes are on the crystal's structure and ground state.", "At its size, the gap in r²SCAN+rVV10 is typically 20 to 40% too narrow, by our tests, and can be under half the real one."]}, "run_times": {"this_property": ["Our DFT code, r²SCAN single point, 2 runs (4 atoms): 6 s (108 k-points) and 7 s (486 k-points) on 4 vCPUs (AMD EPYC).", "Our DFT code, r²SCAN single point with band energies, 3 runs (4 atoms): from 5 s (108 k-points, bands at 3 k-points) to 8 s (108 k-points, bands at 64 k-points) on 4 vCPUs (AMD EPYC), summing to 20 s.", "Our DFT code, HSE06 single point (4 atoms, 196 k-points): 13 s on 16 vCPUs (AMD EPYC).", "Our DFT code, r²SCAN DFPT Γ-point phonons, permittivity and Born charges with their ground state (4 atoms, 245 k-points, 700-point k-mesh for the density and further k-points of its own for the field's response): 83 s on 4 vCPUs (AMD EPYC).", "pydefect, finite-size charge corrections, 16 runs: 1 to 4 s each on 4 vCPUs (AMD EPYC), summing to 31 s.", "Its runs, timed or not, include those on the perfect crystal, and any on an element, but not those behind its hull of competing phases."]}}